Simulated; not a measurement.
{"formula": "BaSc2As2", "space_group": "I4/mmm", "property": "orbital make-up of the electronic states", "method": {"name": "r²SCAN+rVV10, with Löwdin's projections of the states", "program": "our DFT code", "known_error": "In our tests on 61 crystals, our DFT code and VASP agreed within 0.05 eV on a centre and 1 point on a share nine times in ten, but another choice of orbitals often changes a share by 10 to 60% of itself, and typically moves a centre by 0.1 eV, or by 0.3 for an early metal's d and 0.7 for a metal's p."}, "notes": ["Our DFT code projects the states on free atoms' orbitals, made orthogonal by Löwdin's method, and our own script averages over energy, so counts and shares are approximate.", "A shell's centre is the mean energy of the middle 80% of its filled states, over all its element's atoms, and its marks are the means around their 10% and 90% points. Its count includes its share of the bonds, so a formally empty shell has one too.", "Energies are from the Fermi level, and states are counted down to −17 eV. A shell may have gaps between its marks, so its centre is a mean and needn't be a level. Weight in a distant band can pull a mark far out, and the centre too.", "Densities of states are of both spins, and are converged to about 5%, except beside narrow peaks and in dips. Those at the Fermi level are averaged over about 0.1 eV, so beside a steep edge they take in its tail.", "The rest of the states lies in shells that aren't named, such as most elements' outer s, or in no orbital, as between the atoms. Most metals' empty p shells aren't projected on, so their neighbours' counts and shares take in part of that weight.", "The empty d shell of Ba is projected on for the shares, and not for the counts.", "The d shells of Ba and Sc are wide enough to take in part of the neighbours' states, so their weight in the filled states and at the Fermi level can be too high.", "These states are calculated without spin–orbit coupling, which would split Ba 5p.", "The remaining notes are on the crystal's structure and ground state.", "r²SCAN+rVV10 can give a metal moments that are too large, or that the real one lacks, and can choose the wrong order."], "values": {"filled_shells": {"Ba 5p": {"electrons_per_atom": 6.0, "centre_eV": -14.4, "lower_mark_eV": -14.6, "upper_mark_eV": -14.2}, "Sc 3d": {"electrons_per_atom": 1.9, "centre_eV": -2.1, "lower_mark_eV": null, "upper_mark_eV": -0.3}, "As 4s": {"electrons_per_atom": 1.7, "centre_eV": -11.06, "lower_mark_eV": -11.4, "upper_mark_eV": -9.9}, "As 4p": {"electrons_per_atom": 4.3, "centre_eV": -3.03, "lower_mark_eV": -4.2, "upper_mark_eV": -2.1}}, "states_at_the_fermi_level_per_eV_per_atom": 0.38, "mean_states_per_eV_per_atom_in_ranges_from_the_fermi_level": {"−1.5 to 0 eV": 0.27, "−0.3 to 0 eV": 0.31, "0 to 0.3 eV": 0.53, "0 to 1.5 eV": 0.78}, "shares_at_the_fermi_level_percent": {"Sc 3d": 73, "Ba 5d": 13, "As 4p": 6, "the rest": 7}, "states_at_the_fermi_level_per_eV_per_atom_of_its_element": {"Ba 5d": 0.25, "Sc 3d": 0.69, "As 4s": 0.004, "As 4p": 0.053}}, "structure": {"cell": {"a": 4.41, "c": 13.724}, "sites": [["Ba", "2a", 0, 0, 0], ["Sc", "4d", 0, 0.5, 0.25], ["As", "4e", 0, 0, 0.3659]], "relaxed_in": "r²SCAN+rVV10", "starting_structure": "a calculated one from the Alexandria database"}, "ground_state": {"method": "r²SCAN+rVV10", "program": "our DFT code", "energy_above_hull_meV_per_atom": 70, "magnetic_order": "antiferromagnetic"}, "notes_on_the_results": {"notes": ["Part of Sc 3d lies far down, among the s bands, which pull its lower mark down to −6.2 eV, so that isn't given as a value.", "Within 1.5 eV of the Fermi level the density of states, per eV and atom and averaged over about 0.1 eV, is highest (1.11) at +0.50 eV. Unaveraged, it is under 0.002, as in a gap or a very light band, from about −1.58 to −1.18 eV."]}, "run_times": {"this_property": ["Our DFT code, r²SCAN+rVV10 single point with density of states, 2 runs (10 atoms, 192 k-points, 1,125-point k-mesh for the density of states, spin-polarised): 18 to 28 s each on 16 vCPUs (AMD EPYC).", "Of these, the runs added for the analysis of the shells (methods run: r²SCAN+rVV10) used 7.5 vCPU-minutes.", "Of these, the runs added for the analysis of the Fermi level (methods run: r²SCAN+rVV10) used 4.8 vCPU-minutes.", "A calculation may also rest on runs that weren't added for it."]}}